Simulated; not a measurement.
{"formula": "Mg3Cr2Al18", "space_group": "Fd-3m", "property": "phonon-limited electrical resistivity", "method": {"name": "An attempt at harmonic phonons and their coupling to each spin's electrons by linear response in PBEsol, without spin–orbit coupling", "program": "dft", "known_error": "It leaves out magnons and disorder of the spins, and in our tests it gave 0.24 to 0.79 times the measured resistivities of seven magnets that are ordered at 300 K, and Fe's current a polarisation of 21%, against 77% measured in a film (arXiv:2412.20531)."}, "notes": ["It's in PBEsol since we don't run r²SCAN's linear response on magnets.", "The remaining notes are on the crystal's structure and ground state.", "r²SCAN can give a metal moments that are too large, or that the real one lacks, and can choose the wrong order."], "structure": {"origin_choice": 2, "cell": {"a": 14.408}, "sites": [["Mg", "8a", 0.125, 0.125, 0.125], ["Mg", "16c", 0, 0, 0], ["Cr", "16d", 0.5, 0.5, 0.5], ["Al", "48f", 0.4879, 0.125, 0.125], ["Al", "96g", 0.058, 0.058, 0.3263]], "relaxed_in": "r²SCAN", "starting_structure": "a calculated one from the Materials Project"}, "values": {"resistivity_300K_microohm_cm": null}, "ground_state": {"method": "r²SCAN", "program": "dft", "energy_above_hull_meV_per_atom": 0, "magnetic_order": "ferromagnetic"}, "notes_on_the_results": {"notes": ["No value is given. PBEsol loses its moments, so the response would be of another state than the ground state's. Either state may be the real one."]}, "run_times": {"this_property": ["PBEsol single point (46 atoms, 16 k-points, spin-polarised): 11 s on 4 vCPUs (Intel Xeon).", "PBEsol single point, 2 runs (46 atoms, 5×5×5 k-mesh): 8 s and 18 s (spin-polarised) on 16 vCPUs (Intel Xeon).", "PBEsol relaxation, 2 runs (46 atoms): 7 s (3×3×3 k-mesh, 5 steps) and 13 s (4×4×4 k-mesh, 4 steps) on 16 vCPUs (Intel Xeon).", "Together these used 13 vCPU-minutes."]}}